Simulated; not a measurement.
{"formula": "Sr2ZnGe2O7", "space_group": "P-42_1m", "property": "phonon spectrum", "method": {"name": "harmonic phonons by finite displacements in r²SCAN", "program": "The DFT code for the forces and phonopy 4.13 for the interpolation, with our own scripts for the force constants and sums", "known_error": "In our tests of r²SCAN on insulators without moments, the highest optical frequency at Γ, without any longitudinal shift, was typically 1.3% from the measured one (91 crystals) and the entropy at 298 K 1.2% (62), with nine in ten within about 6 and 4%, but one soft polar mode was 30% too low."}, "notes": ["The force constants are from frozen waves at 6 distinct wavevectors, on a superlattice that is at least 10 Å across.", "The LO–TO splitting is from Born charges and ε∞ found by perturbation theory with r²SCAN.", "The optical frequencies at Γ are without the shift of the longitudinal modes.", "The sums over the modes are given whether or not the crystal survives to each temperature, and leave out anharmonicity and thermal expansion.", "An instability between the calculated wavevectors could be missed, as could a weak one to a uniform strain.", "The Debye temperature is that of a Debye spectrum with the same mean frequency, and can lie far from the usual one, which rests on the sound waves.", "The dispersion's lines are in the reciprocal axes of the conventional cell, and run from Γ up to the wave that doubles the primitive cell. A point with * is interpolated, which is least sure for the lowest branches, and can make a real mode imaginary. At ζ = 0 the longitudinal modes have their shift for that direction.", "The remaining notes are on the crystal's structure and ground state.", "The gap in r²SCAN is typically 20 to 30% too narrow, by our tests."], "values": {"has_imaginary_modes": false, "highest_frequency_cm-1": 863, "optical_frequencies_at_gamma_cm-1": [62, 66, 66, 74, 105, 105, 108, 108, 111, 120, 120, 120, 131, 135, 137, 142, 149, 149, 157, 160, 176, 176, 193, 193, 200, 215, 216, 216, 216, 225, 226, 246, 246, 255, 278, 278, 282, 304, 309, 310, 310, 364, 407, 407, 409, 413, 445, 445, 461, 473, 482, 497, 497, 509, 524, 708, 708, 710, 710, 726, 767, 770, 772, 772, 785, 788, 795, 853, 853], "highest_longitudinal_frequency_at_gamma_cm-1": 863, "frequencies_at_zone_boundary_cm-1": {"X": [41, 41, 58, 58, 73, 73, 95, 95, 99, 99, 103, 103, 120, 120, 130, 130, 134, 134, 144, 144, 152, 152, 177, 177, 184, 184, 195, 195, 201, 201, 222, 222, 224, 224, 251, 251, 262, 262, 275, 275, 315, 315, 337, 337, 401, 401, 410, 410, 428, 428, 458, 458, 482, 482, 494, 494, 518, 518, 708, 708, 719, 719, 765, 765, 769, 769, 783, 783, 793, 793, 858, 858], "A": [55, 55, 68, 68, 77, 77, 93, 93, 94, 94, 112, 112, 116, 116, 117, 117, 124, 124, 149, 149, 151, 151, 172, 172, 174, 174, 183, 183, 193, 193, 213, 213, 218, 218, 253, 253, 278, 278, 287, 287, 313, 313, 321, 321, 380, 380, 380, 380, 445, 445, 448, 448, 477, 477, 504, 504, 539, 539, 709, 709, 724, 724, 761, 761, 762, 762, 794, 794, 802, 802, 848, 848], "R": [60, 60, 76, 76, 84, 84, 90, 90, 95, 95, 102, 102, 107, 107, 118, 118, 124, 124, 142, 142, 148, 148, 172, 172, 176, 176, 190, 190, 197, 197, 210, 210, 227, 227, 256, 256, 266, 266, 294, 294, 310, 310, 328, 328, 362, 362, 392, 392, 433, 433, 458, 458, 478, 478, 505, 505, 539, 539, 708, 708, 723, 723, 747, 747, 773, 773, 790, 790, 809, 809, 847, 847], "Z": [61, 61, 70, 72, 72, 75, 88, 88, 97, 102, 102, 103, 110, 114, 116, 116, 117, 128, 128, 132, 152, 163, 164, 164, 168, 189, 189, 202, 207, 213, 213, 218, 218, 233, 250, 250, 269, 289, 289, 290, 295, 305, 315, 315, 368, 384, 384, 389, 418, 447, 447, 463, 469, 491, 504, 504, 538, 547, 707, 707, 710, 710, 736, 772, 774, 777, 783, 783, 797, 830, 847, 847], "M": [64, 64, 67, 67, 73, 73, 80, 80, 95, 95, 102, 102, 106, 106, 134, 134, 136, 136, 153, 153, 160, 160, 168, 168, 179, 179, 194, 194, 194, 194, 212, 212, 233, 233, 253, 253, 260, 260, 292, 292, 311, 311, 324, 324, 401, 401, 411, 411, 439, 439, 444, 444, 486, 486, 496, 496, 518, 518, 709, 709, 721, 721, 765, 765, 767, 767, 782, 782, 793, 793, 857, 857]}, "dispersion_cm-1": {"(ζ, 0, 0)": {"ζ = 0": [0, 0, 0, 62, 66, 66, 74, 105, 107, 108, 111, 118, 120, 120, 122, 131, 135, 137, 142, 149, 152, 157, 160, 176, 177, 193, 200, 200, 215, 216, 216, 224, 225, 226, 246, 249, 255, 278, 278, 282, 304, 309, 310, 364, 385, 407, 409, 413, 414, 445, 457, 461, 473, 482, 497, 498, 509, 524, 708, 709, 710, 726, 762, 767, 770, 772, 780, 785, 788, 795, 853, 863], "ζ = 1/4*": [25, 32, 51, 58, 60, 67, 89, 97, 103, 105, 107, 109, 118, 118, 126, 135, 136, 139, 141, 147, 149, 161, 165, 168, 184, 192, 197, 197, 206, 212, 219, 219, 225, 228, 248, 253, 256, 270, 271, 282, 311, 312, 320, 354, 392, 406, 409, 412, 417, 440, 457, 460, 476, 484, 495, 497, 513, 522, 708, 709, 713, 724, 763, 766, 769, 770, 781, 784, 790, 794, 854, 861], "ζ = 1/2": [41, 41, 58, 58, 73, 73, 95, 95, 99, 99, 103, 103, 120, 120, 130, 130, 134, 134, 144, 144, 152, 152, 177, 177, 184, 184, 195, 195, 201, 201, 222, 222, 224, 224, 251, 251, 262, 262, 275, 275, 315, 315, 337, 337, 401, 401, 410, 410, 428, 428, 458, 458, 482, 482, 494, 494, 518, 518, 708, 708, 719, 719, 765, 765, 769, 769, 783, 783, 793, 793, 858, 858]}, "(ζ, ζ, 0)": {"ζ = 0": [0, 0, 0, 62, 66, 66, 74, 105, 107, 108, 111, 118, 120, 120, 122, 131, 135, 137, 142, 149, 152, 157, 160, 176, 177, 193, 200, 200, 215, 216, 216, 224, 225, 226, 246, 249, 255, 278, 278, 282, 304, 309, 310, 364, 385, 407, 409, 413, 414, 445, 457, 461, 473, 482, 497, 498, 509, 524, 708, 709, 710, 726, 762, 767, 770, 772, 780, 785, 788, 795, 853, 863], "ζ = 1/4*": [37, 39, 50, 65, 70, 78, 89, 90, 97, 102, 108, 109, 110, 119, 124, 130, 135, 136, 145, 147, 151, 160, 171, 172, 181, 191, 193, 194, 195, 214, 215, 224, 225, 229, 251, 253, 258, 263, 273, 288, 309, 317, 318, 344, 395, 406, 409, 411, 421, 445, 446, 458, 479, 487, 494, 496, 515, 521, 707, 710, 715, 725, 762, 767, 769, 769, 781, 784, 791, 794, 855, 860], "ζ = 1/2": [64, 64, 67, 67, 73, 73, 80, 80, 95, 95, 102, 102, 106, 106, 134, 134, 136, 136, 153, 153, 160, 160, 168, 168, 179, 179, 194, 194, 194, 194, 212, 212, 233, 233, 253, 253, 260, 260, 292, 292, 311, 311, 324, 324, 401, 401, 411, 411, 439, 439, 444, 444, 486, 486, 496, 496, 518, 518, 709, 709, 721, 721, 765, 765, 767, 767, 782, 782, 793, 793, 857, 857]}, "(0, 0, ζ)": {"ζ = 0": [0, 0, 0, 62, 66, 66, 74, 105, 105, 108, 108, 111, 120, 120, 120, 131, 135, 142, 143, 149, 149, 157, 168, 176, 176, 193, 193, 215, 216, 216, 216, 224, 225, 235, 246, 246, 255, 278, 278, 284, 304, 309, 310, 310, 364, 407, 407, 412, 413, 445, 445, 461, 473, 487, 497, 497, 524, 556, 708, 708, 710, 710, 726, 770, 772, 772, 772, 788, 795, 834, 853, 853], "ζ = 1/4*": [40, 40, 63, 71, 71, 74, 82, 97, 97, 107, 107, 108, 116, 116, 119, 124, 128, 131, 137, 140, 140, 151, 167, 167, 179, 193, 193, 201, 213, 216, 217, 217, 229, 231, 249, 249, 269, 283, 283, 283, 301, 305, 313, 313, 365, 395, 395, 400, 416, 447, 447, 462, 470, 490, 501, 501, 530, 552, 707, 707, 710, 710, 731, 772, 775, 778, 778, 780, 795, 832, 850, 850], "ζ = 1/2": [61, 61, 70, 72, 72, 75, 88, 88, 97, 102, 102, 103, 110, 114, 116, 116, 117, 128, 128, 132, 152, 163, 164, 164, 168, 189, 189, 202, 207, 213, 213, 218, 218, 233, 250, 250, 269, 289, 289, 290, 295, 305, 315, 315, 368, 384, 384, 389, 418, 447, 447, 463, 469, 491, 504, 504, 538, 547, 707, 707, 710, 710, 736, 772, 774, 777, 783, 783, 797, 830, 847, 847]}}, "density_of_states": {"bin_width_cm-1": 50, "percent_of_modes": [1, 12, 16, 11, 8, 8, 5, 4, 5, 6, 4, 0, 0, 0, 6, 9, 2, 2]}, "mean_frequency_cm-1": 343, "mean_frequency_by_element_cm-1": {"Sr": 125, "Zn": 194, "Ge": 297, "O": 440}, "debye_temperature_of_the_mean_frequency_K": 658, "widest_gap_cm-1": 151, "branch_groups": [{"branches": 34, "range_cm-1": [0, 235], "kinetic_energy_percent": {"Sr": 34, "O": 31, "Ge": 20, "Zn": 14}}, {"branches": 18, "range_cm-1": [246, 463], "kinetic_energy_percent": {"O": 79, "Ge": 14}}, {"branches": 6, "range_cm-1": [469, 556], "kinetic_energy_percent": {"O": 82, "Ge": 14}}, {"branches": 12, "range_cm-1": [707, 834], "kinetic_energy_percent": {"O": 86, "Ge": 14}}, {"branches": 2, "range_cm-1": [847, 863], "kinetic_energy_percent": {"O": 95}}], "zero_point_energy_meV_per_atom": 63.8, "vibrational_free_energy_meV_per_atom": {"50 K": 63, "100 K": 61, "200 K": 49, "298 K": 29, "600 K": -68, "1000 K": -253}, "vibrational_entropy_J_per_K_mol_atoms": {"50 K": 2.2, "100 K": 7.0, "200 K": 16.0, "298 K": 23.0, "600 K": 38.0, "1000 K": 50.1}, "isochoric_heat_capacity_J_per_K_mol_atoms": {"50 K": 4.4, "100 K": 9.8, "200 K": 16.0, "298 K": 19.3, "600 K": 23.1, "1000 K": 24.2}, "isochoric_specific_heat_at_298_K_J_per_g_K": 0.464, "mean_on_site_force_constant_N_per_m": {"Sr": 100, "Zn": 200, "Ge": 601, "O": 238}, "rms_displacement_along_one_axis_at_298_K_Å": {"Sr": 0.099, "Zn": 0.088, "Ge": 0.077, "O": 0.11}, "rms_displacement_along_one_axis_at_0_K_Å": {"Sr": 0.043, "Zn": 0.043, "Ge": 0.037, "O": 0.062}, "rms_displacement_by_axis_at_298_K_Å": {"Sr": {"c": 0.092, "perpendicular to c": 0.102}, "Zn": {"c": 0.098, "perpendicular to c": 0.083}, "Ge": {"c": 0.072, "perpendicular to c": 0.079}, "O": {"c": 0.092, "perpendicular to c": 0.118}}}, "structure": {"cell": {"a": 8.153, "c": 5.33}, "sites": [["Sr", "4e", 0.1651, 0.6651, 0.4932], ["Zn", "2a", 0, 0, 0], ["Ge", "4e", 0.3569, 0.8569, 0.0474], ["O", "2c", 0, 0.5, 0.8199], ["O", "4e", 0.3616, 0.8616, 0.7245], ["O", "8f", 0.082, 0.1787, 0.7931]], "relaxed_in": "r²SCAN", "starting_structure": "a measured one from the Crystallography Open Database"}, "ground_state": {"method": "r²SCAN", "program": "dft", "energy_above_hull_meV_per_atom": 0, "magnetic_order": "none"}, "notes_on_the_results": {"notes": ["The zone's boundary is listed only where a wave doubles the cell. The softest mode there has 40% of its kinetic energy on Sr, 33% on O and 17% on Ge. O moves furthest."]}, "run_times": {"this_property": ["r²SCAN single point, 23 runs (24 atoms, 32 k-points): 22 to 35 s each on 4 vCPUs (AMD EPYC), summing to 11 min.", "r²SCAN single point, 70 runs (48 atoms, 16 k-points): 12 to 33 s each on 16 vCPUs, summing to 23 min.", "r²SCAN DFPT permittivity and Born charges with their ground state (24 atoms, 24 k-points, further k-points of its own for the field's response): 14 s on 16 vCPUs (AMD EPYC).", "phonopy, phonon spectrum and thermal properties from given force constants (24 atoms): 5 s on 4 vCPUs (AMD EPYC).", "phonopy, phonon density of states from given force constants (24 atoms): 3 s on 4 vCPUs (AMD EPYC).", "phonopy, phonon dispersion from given force constants (24 atoms): 3 s on 4 vCPUs (AMD EPYC).", "Together these used 7.1 vCPU-hours."]}}